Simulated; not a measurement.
{"formula": "AgMg3(CO3)4", "space_group": "C2", "property": "infrared spectrum", "method": {"name": "r²SCAN, from the harmonic vibrations at Γ and the Born charges, with those charges from Berry phases, and with the electronic permittivity in HSE06", "program": "dft", "known_error": "In our tests of r²SCAN on 200 measured infrared and Raman lines of 41 crystals, half of the frequencies were within 1.6% and nine in ten within 7%, soft ones worst, but no intensity was compared with a measurement; none of those tests was on a magnet."}, "notes": ["In our tests HSE06's electronic permittivity was 5% below the measured one in MnO, and 7 to 25% below PBEsol+U's in four oxides.", "By symmetry, the optical modes are 26A + 31B, seen in both Raman and infrared spectra.", "Only a few kinds of bond are examined in naming a mode's motion, so it may also stretch others.", "The magnetic order has less symmetry than the atoms, and the modes are averaged over its domains, so any splitting that it causes is left out.", "The lines are at their harmonic, transverse frequencies. Stability away from Γ wasn't calculated. Intensities are areas, averaged over directions and for a mole of the formula as it's written. A relative one has the largest as 100. Brackets give the direction of the field that is absorbed. Only the main shares of the kinetic energy are given.", "The remaining notes are on the crystal's structure and ground state.", "r²SCAN can choose the wrong magnetic order, or give one to a crystal that really has none."], "caution": "The crystal's structure or ground state is in some doubt; see the notes after the results.", "structure": {"cell": {"a": 7.504, "b": 9.54, "c": 6.069, "beta": 111.6}, "sites": [["Ag", "2a", 0, 0, 0], ["Mg", "2a", 0, 0.4223, 0], ["Mg", "4c", 0.227, 0.7393, 0.5423], ["C", "2b", 0, 0.0073, 0.5], ["C", "2b", 0, 0.4666, 0.5], ["C", "4c", 0.229, 0.697, 0.0447], ["O", "2b", 0, 0.6012, 0.5], ["O", "2b", 0, 0.8742, 0.5], ["O", "4c", 0.0676, 0.3993, 0.3648], ["O", "4c", 0.0816, 0.0755, 0.3805], ["O", "4c", 0.1783, 0.7609, 0.194], ["O", "4c", 0.2044, 0.2629, 0.0923], ["O", "4c", 0.2171, 0.561, 0.0286]], "relaxed_in": "r²SCAN", "starting_structure": "a calculated one from the Alexandria database"}, "values": {"infrared_active_lines": 57, "strongest_line_cm-1": 1401, "its_intensity_km_per_mol": 4085, "total_intensity_km_per_mol": 16751, "highest_polar_longitudinal_frequency_cm-1": 1585, "lines": [{"frequency_cm-1": 93, "symmetry": "B (⊥ b)", "relative_intensity": 0, "raman_active": true, "kinetic_energy": "Ag 55%, O 31%"}, {"frequency_cm-1": 99, "symmetry": "A (∥ b)", "relative_intensity": 0, "raman_active": true, "kinetic_energy": "Ag 70%, O 18%"}, {"frequency_cm-1": 106, "symmetry": "B (⊥ b)", "relative_intensity": 0, "raman_active": true, "kinetic_energy": "Ag 46%, O 37%"}, {"frequency_cm-1": 149, "symmetry": "A (∥ b)", "relative_intensity": 0, "raman_active": true, "kinetic_energy": "O 70%", "motion": "shifts CO₃ groups"}, {"frequency_cm-1": 160, "symmetry": "B (⊥ b)", "relative_intensity": 0, "raman_active": true, "kinetic_energy": "O 57%, Mg 26%"}, {"frequency_cm-1": 166, "symmetry": "A (∥ b)", "relative_intensity": 0, "raman_active": true, "kinetic_energy": "O 61%, Mg 24%", "motion": "shifts CO₃ groups"}, {"frequency_cm-1": 170, "symmetry": "B (⊥ b)", "relative_intensity": 1, "raman_active": true, "kinetic_energy": "O 78%", "motion": "turns CO₃ groups"}, {"frequency_cm-1": 179, "symmetry": "A (∥ b)", "relative_intensity": 0, "raman_active": true, "kinetic_energy": "O 80%, Mg 17%", "motion": "turns CO₃ groups"}, {"frequency_cm-1": 185, "symmetry": "B (⊥ b)", "relative_intensity": 0, "raman_active": true, "kinetic_energy": "O 87%", "motion": "turns CO₃ groups"}, {"frequency_cm-1": 188, "symmetry": "B (⊥ b)", "relative_intensity": 0, "raman_active": true, "kinetic_energy": "O 87%"}, {"frequency_cm-1": 197, "symmetry": "B (⊥ b)", "relative_intensity": 3, "raman_active": true, "kinetic_energy": "O 67%, Mg 21%"}, {"frequency_cm-1": 202, "symmetry": "A (∥ b)", "relative_intensity": 2, "raman_active": true, "kinetic_energy": "O 62%, Mg 23%", "motion": "shifts CO₃ groups"}, {"frequency_cm-1": 211, "symmetry": "B (⊥ b)", "relative_intensity": 1, "raman_active": true, "kinetic_energy": "O 79%, Mg 17%", "motion": "turns CO₃ groups"}, {"frequency_cm-1": 229, "symmetry": "B (⊥ b)", "relative_intensity": 3, "raman_active": true, "kinetic_energy": "O 61%, Mg 21%"}, {"frequency_cm-1": 230, "symmetry": "A (∥ b)", "relative_intensity": 3, "raman_active": true, "kinetic_energy": "O 87%", "motion": "turns CO₃ groups"}, {"frequency_cm-1": 238, "symmetry": "B (⊥ b)", "relative_intensity": 2, "raman_active": true, "kinetic_energy": "O 71%, Mg 18%"}, {"frequency_cm-1": 255, "symmetry": "B (⊥ b)", "relative_intensity": 4, "raman_active": true, "kinetic_energy": "O 63%, Mg 25%"}, {"frequency_cm-1": 267, "symmetry": "A (∥ b)", "relative_intensity": 0, "raman_active": true, "kinetic_energy": "O 77%", "motion": "shifts CO₃ groups"}, {"frequency_cm-1": 273, "symmetry": "B (⊥ b)", "relative_intensity": 3, "raman_active": true, "kinetic_energy": "O 54%, Mg 29%", "motion": "shifts CO₃ groups"}, {"frequency_cm-1": 276, "symmetry": "A (∥ b)", "relative_intensity": 0, "raman_active": true, "kinetic_energy": "O 60%, Mg 37%"}, {"frequency_cm-1": 280, "symmetry": "B (⊥ b)", "relative_intensity": 3, "raman_active": true, "kinetic_energy": "O 85%", "motion": "turns CO₃ groups"}, {"frequency_cm-1": 301, "symmetry": "A (∥ b)", "relative_intensity": 0, "raman_active": true, "kinetic_energy": "O 78%, Mg 21%", "motion": "turns CO₃ groups"}, {"frequency_cm-1": 311, "symmetry": "A (∥ b)", "relative_intensity": 2, "raman_active": true, "kinetic_energy": "O 83%, Mg 16%", "motion": "turns CO₃ groups"}, {"frequency_cm-1": 315, "symmetry": "B (⊥ b)", "relative_intensity": 0, "raman_active": true, "kinetic_energy": "O 90%", "motion": "turns CO₃ groups"}, {"frequency_cm-1": 353, "symmetry": "B (⊥ b)", "relative_intensity": 4, "raman_active": true, "kinetic_energy": "O 50%, Mg 41%", "motion": "stretches Mg–O"}, {"frequency_cm-1": 365, "symmetry": "B (⊥ b)", "relative_intensity": 19, "raman_active": true, "kinetic_energy": "Mg 48%, O 48%", "motion": "stretches Mg–O"}, {"frequency_cm-1": 366, "symmetry": "A (∥ b)", "relative_intensity": 11, "raman_active": true, "kinetic_energy": "O 49%, Mg 48%", "motion": "stretches Mg–O"}, {"frequency_cm-1": 387, "symmetry": "B (⊥ b)", "relative_intensity": 8, "raman_active": true, "kinetic_energy": "Mg 50%, O 43%", "motion": "stretches Mg–O"}, {"frequency_cm-1": 388, "symmetry": "A (∥ b)", "relative_intensity": 8, "raman_active": true, "kinetic_energy": "Mg 54%, O 40%", "motion": "stretches Mg–O"}, {"frequency_cm-1": 391, "symmetry": "B (⊥ b)", "relative_intensity": 8, "raman_active": true, "kinetic_energy": "Mg 52%, O 41%", "motion": "stretches Mg–O"}, {"frequency_cm-1": 397, "symmetry": "A (∥ b)", "relative_intensity": 0, "raman_active": true, "kinetic_energy": "Mg 54%, O 42%", "motion": "stretches Mg–O"}, {"frequency_cm-1": 397, "symmetry": "B (⊥ b)", "relative_intensity": 7, "raman_active": true, "kinetic_energy": "Mg 56%, O 40%", "motion": "stretches Mg–O"}, {"frequency_cm-1": 410, "symmetry": "A (∥ b)", "relative_intensity": 0, "raman_active": true, "kinetic_energy": "O 52%, Mg 44%", "motion": "stretches Mg–O"}, {"frequency_cm-1": 670, "symmetry": "B (⊥ b)", "relative_intensity": 1, "raman_active": true, "kinetic_energy": "O 90%", "motion": "bends CO₃ groups"}, {"frequency_cm-1": 672, "symmetry": "A (∥ b)", "relative_intensity": 0, "raman_active": true, "kinetic_energy": "O 90%", "motion": "bends CO₃ groups"}, {"frequency_cm-1": 682, "symmetry": "A (∥ b)", "relative_intensity": 0, "raman_active": true, "kinetic_energy": "O 90%", "motion": "bends CO₃ groups"}, {"frequency_cm-1": 715, "symmetry": "B (⊥ b)", "relative_intensity": 0, "raman_active": true, "kinetic_energy": "O 91%", "motion": "bends CO₃ groups"}, {"frequency_cm-1": 718, "symmetry": "B (⊥ b)", "relative_intensity": 0, "raman_active": true, "kinetic_energy": "O 91%", "motion": "bends CO₃ groups"}, {"frequency_cm-1": 718, "symmetry": "A (∥ b)", "relative_intensity": 0, "raman_active": true, "kinetic_energy": "O 91%", "motion": "bends CO₃ groups"}, {"frequency_cm-1": 729, "symmetry": "B (⊥ b)", "relative_intensity": 3, "raman_active": true, "kinetic_energy": "O 90%", "motion": "bends CO₃ groups"}, {"frequency_cm-1": 733, "symmetry": "A (∥ b)", "relative_intensity": 0, "raman_active": true, "kinetic_energy": "O 90%", "motion": "bends CO₃ groups"}, {"frequency_cm-1": 835, "symmetry": "B (⊥ b)", "relative_intensity": 8, "raman_active": true, "kinetic_energy": "C 78%, O 22%", "motion": "bends CO₃ groups"}, {"frequency_cm-1": 847, "symmetry": "B (⊥ b)", "relative_intensity": 0, "raman_active": true, "kinetic_energy": "C 76%, O 24%", "motion": "bends CO₃ groups"}, {"frequency_cm-1": 849, "symmetry": "A (∥ b)", "relative_intensity": 0, "raman_active": true, "kinetic_energy": "C 77%, O 23%", "motion": "bends CO₃ groups"}, {"frequency_cm-1": 876, "symmetry": "B (⊥ b)", "relative_intensity": 2, "raman_active": true, "kinetic_energy": "C 77%, O 23%", "motion": "bends CO₃ groups"}, {"frequency_cm-1": 1095, "symmetry": "B (⊥ b)", "relative_intensity": 3, "raman_active": true, "kinetic_energy": "O 98%", "motion": "stretches C–O symmetrically"}, {"frequency_cm-1": 1101, "symmetry": "A (∥ b)", "relative_intensity": 0, "raman_active": true, "kinetic_energy": "O 98%", "motion": "stretches C–O symmetrically"}, {"frequency_cm-1": 1113, "symmetry": "A (∥ b)", "relative_intensity": 0, "raman_active": true, "kinetic_energy": "O 100%", "motion": "stretches C–O symmetrically"}, {"frequency_cm-1": 1124, "symmetry": "A (∥ b)", "relative_intensity": 0, "raman_active": true, "kinetic_energy": "O 99%", "motion": "stretches C–O symmetrically"}, {"frequency_cm-1": 1375, "symmetry": "B (⊥ b)", "relative_intensity": 12, "raman_active": true, "kinetic_energy": "C 70%, O 30%", "motion": "stretches C–O antisymmetrically"}, {"frequency_cm-1": 1394, "symmetry": "A (∥ b)", "relative_intensity": 71, "raman_active": true, "kinetic_energy": "C 71%, O 29%", "motion": "stretches C–O antisymmetrically"}, {"frequency_cm-1": 1401, "symmetry": "B (⊥ b)", "relative_intensity": 100, "raman_active": true, "kinetic_energy": "C 72%, O 28%", "motion": "stretches C–O antisymmetrically"}, {"frequency_cm-1": 1471, "symmetry": "B (⊥ b)", "relative_intensity": 34, "raman_active": true, "kinetic_energy": "C 73%, O 27%", "motion": "stretches C–O antisymmetrically"}, {"frequency_cm-1": 1473, "symmetry": "A (∥ b)", "relative_intensity": 27, "raman_active": true, "kinetic_energy": "C 73%, O 27%", "motion": "stretches C–O antisymmetrically"}, {"frequency_cm-1": 1510, "symmetry": "A (∥ b)", "relative_intensity": 15, "raman_active": true, "kinetic_energy": "C 70%, O 30%", "motion": "stretches C–O antisymmetrically"}, {"frequency_cm-1": 1519, "symmetry": "B (⊥ b)", "relative_intensity": 30, "raman_active": true, "kinetic_energy": "C 70%, O 30%", "motion": "stretches C–O antisymmetrically"}, {"frequency_cm-1": 1547, "symmetry": "A (∥ b)", "relative_intensity": 3, "raman_active": true, "kinetic_energy": "C 71%, O 28%", "motion": "stretches C–O antisymmetrically"}]}, "ground_state": {"method": "r²SCAN", "program": "dft", "energy_above_hull_meV_per_atom": 22, "magnetic_order": "antiferromagnetic", "kind_of_order_is_decided_in_this_method": false}, "notes_on_the_results": {"notes": ["The Born charges, as means over directions and each element's atoms, are 2.33 for Ag, 2.36 for Mg, 2.18 for C and −1.51 for O. A line's dipole needn't follow from the mean Born charges, since their principal values run from 1.32 to 3.30 for Ag, from 0.13 to 5.43 for C and from −3.73 to −0.49 for O.", "The remaining notes are on the crystal's structure and ground state.", "The crystal's relaxation began in space group R32 with 20 atoms in the primitive cell, and didn't keep that symmetry.", "The magnetic order is undecided, since the states that were compared may fill their orbitals differently.", "Against the structure on which the magnetic orders were first compared, the lowest one's relaxation shifts atoms by up to 0.26 Å.", "Without a U, the gap in r²SCAN of a compound with moments on an open d shell can be several times too narrow."]}, "run_times": {"this_property": ["r²SCAN finite-difference Γ-point phonons with their ground state (40 atoms, 108 k-points, spin-polarised): 44 min on 16 vCPUs (AMD EPYC).", "r²SCAN single point with Berry-phase polarisation, 121 runs (40 atoms, 144 k-points, spin-polarised): 50 s to 4.3 min each on 16 vCPUs, summing to 4.6 h.", "HSE06 single point (40 atoms, 24 k-points, spin-polarised): 2.8 min on 16 vCPUs (Intel Xeon).", "HSE06 DFPT permittivity and Born charges with their ground state (40 atoms, 24 k-points, further k-points of its own for the field's response, spin-polarised): 36 min on 32 vCPUs (Intel Xeon).", "Together these used 104 vCPU-hours."]}}